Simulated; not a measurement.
{"material": "Hf0.5Zr0.5O2 with La on 12.5% of the cation sites and compensating vacancies on 3.12% of the O sites, stress-free", "wanted": "its permittivity, stiffness and piezoelectric constants", "series": ["Hf0.5Zr0.5O2 with 4 X on cation sites and 2 anion vacancies, in a cell of 32 formula units, stress-free: the element X changes", "Hf0.5Zr0.5O2 with 2n La on cation sites and n anion vacancies, in a cell of 32 formula units, stress-free: the number n changes", "Fluorite oxides with 4 La on cation sites and 2 anion vacancies, in a cell of 32 formula units, stress-free: the host changes"], "method": "Plane-wave PAW DFT in our DFT code, at 0 K, in a neutral periodic cell of 32 formula units, Hf14Zr14La4O62, with a smooth cutoff centred at 570 eV (510 in HSE06). Structures were searched with the learned potential PET-MAD, and relaxed on the forces of r²SCAN+rVV10. The cations are in one fixed quasi-random arrangement. Vacancies and guest anions are on the lowest sites that a search of each stress-free phase found. The search for the tetragonal phase leans against forms in which Hf and Zr lose their eighth bond, so such a form can lie lower. The cell's edges are relaxed and its angles held, but for the monoclinic one. Values in r²SCAN, PBEsol, LDA and HSE06 are each relaxed again in that functional, on its own lattice. Gaps are between the last filled and the first empty level on four k-points that include Γ, after a search for lower electronic states. Optical permittivities and Born charges are by perturbation theory, on k-points that our DFT code refines. The ions' harmonic response, the stiffness and the Berry phases are by finite differences on the k-point (¼, ¼, ¼), and in HSE06 on those four points.", "definitions": "Permittivities are relative and at fixed strain, stiffnesses are at fixed field, and piezoelectric constants are the proper ones. All are those of one domain, with no part from moving walls, hopping defects or a change of phase. Axes 1, 2 and 3 are x, y and z, which lie along or near each cell's a, b and c. In the polar phase a is the long axis, and c points along the polarisation as counted from the fluorite structure. The tetragonal phase has a cell like the fluorite's, and its fourfold axis is that of its largest shift, which is usually a. d33f is along c, with the plane across it clamped. A mean is a third of the trace. The effective polar frequency is that at which one vibration with all the Born charges' strength would give the ions' part of the permittivity. The shifts are means along axis 3, for a field or a strain along it, and linearity is tested only there. Coordinations are Hoppe's effective ones.", "known_errors": ["Mean errors of r²SCAN+rVV10 against measurements at room temperature, with marks that were set beforehand: monoclinic and polar fluorites' static permittivity, 17% on 4 values (mark 25%); bulk yttria-stabilised zirconia's static permittivity, 21% on 4 values (mark 20%) and 44% on 1 change with doping, which misses; doped tetragonal and cubic films' static permittivity, 41% on 6 values (mark 25%), which misses; yttria-stabilised zirconia's optical permittivity, 9% on 1 value (mark 10%).", "For HfO2 and its alloys alone, the sizes were off by these amounts: static permittivity −31 to +145% (8 values).", "For ZrO2 and its alloys alone, the sizes were off by these amounts: static permittivity −11 to +27% (6 values); optical permittivity +9% (1 value).", "Laboratories differ by up to about half on these permittivities. Stiffnesses, piezoelectric constants, strained films and uncompensated vacancies weren't checked against measurements.", "Against denser k-meshes, in one or two doped cells, the semilocal permittivities, stiffnesses and e33 moved by 0.2% at most, and the shears' e by under 2%, but the one k-point splits tetragonal HfO2's two equal principal values by up to 6%.", "In 16 polar cells VASP, along our DFT code's patterns of shifts, differed on average by 2.9% in the ions' part of ε33, 3.7% in e33 and 0.6% in C33.", "In 3 doped hafnias, the standard deviation between two or three quasi-random arrangements was 0 to 2% in the monoclinic phase's mean static permittivity, 1 to 5% in the polar one's, 18 to 39% in the tetragonal one's and 7 to 43% in e33.", "In 5 doped zirconias, the standard deviation between two or three quasi-random arrangements was 0 to 1% in the monoclinic phase's mean static permittivity, 1 to 10% in the polar one's, 2 to 7% in the tetragonal one's and 3 to 32% in e33."], "doubts": ["Some of these results are doubtful; see the notes after them."], "phases": {"polar orthorhombic (Pca2₁)": {"mean_static_permittivity": {"r²SCAN+rVV10": 27.1, "r²SCAN": 27.8, "PBEsol": 27.9, "LDA": 27.1, "HSE06": 26.1}, "static_permittivity_11_22_33": {"r²SCAN+rVV10": [23.8, 25.8, 31.6], "r²SCAN": [24.1, 26.7, 32.5], "PBEsol": [24.1, 27.6, 32.0], "LDA": [23.0, 26.6, 31.5], "HSE06": [22.6, 25.8, 29.8]}, "mean_optical_permittivity": {"r²SCAN+rVV10": 4.8, "r²SCAN": 4.78, "PBEsol": 5.22, "LDA": 5.23, "HSE06": 4.46}, "e33_C_per_m2": {"r²SCAN+rVV10": -0.08, "r²SCAN": -0.26, "PBEsol": -0.59, "LDA": -0.74, "HSE06": -0.57}, "e31_C_per_m2": {"r²SCAN+rVV10": -1.44, "r²SCAN": -1.66, "PBEsol": -1.07, "LDA": -0.43, "HSE06": -1.48}, "e32_C_per_m2": {"r²SCAN+rVV10": -1.67, "r²SCAN": -1.69, "PBEsol": -1.58, "LDA": -1.61, "HSE06": -1.47}, "e15_C_per_m2": {"r²SCAN+rVV10": 0.09, "r²SCAN": 0.01, "PBEsol": 0.07, "LDA": 0.19, "HSE06": -0.08}, "e24_C_per_m2": {"r²SCAN+rVV10": 0.49, "r²SCAN": 0.5, "PBEsol": 0.54, "LDA": 0.58, "HSE06": 0.44}, "d33_pm_per_V": {"r²SCAN+rVV10": 4.5, "r²SCAN": 2.8, "PBEsol": 0.5, "LDA": -0.7, "HSE06": 0.7}, "d31_pm_per_V": {"r²SCAN+rVV10": -5.0, "r²SCAN": -5.3, "PBEsol": -1.9, "LDA": 1.4, "HSE06": -4.2}, "d32_pm_per_V": {"r²SCAN+rVV10": -5.4, "r²SCAN": -4.6, "PBEsol": -4.4, "LDA": -5.0, "HSE06": -3.2}, "d15_pm_per_V": {"r²SCAN+rVV10": 2.5, "r²SCAN": 0.5, "PBEsol": 0.9, "LDA": 2.9, "HSE06": -1.8}, "d24_pm_per_V": {"r²SCAN+rVV10": 7.9, "r²SCAN": 7.9, "PBEsol": 8.2, "LDA": 8.5, "HSE06": 6.4}, "d33f_pm_per_V": {"r²SCAN+rVV10": 0.37, "r²SCAN": -0.56, "PBEsol": -1.66, "LDA": -2.02, "HSE06": -1.58}, "C11_C22_C33_GPa": {"r²SCAN+rVV10": [303, 347, 356], "r²SCAN": [289, 344, 360], "PBEsol": [301, 337, 356], "LDA": [330, 356, 378], "HSE06": [288, 357, 371]}, "C23_C13_C12_GPa": {"r²SCAN+rVV10": [138, 132, 121], "r²SCAN": [132, 116, 113], "PBEsol": [129, 115, 121], "LDA": [139, 132, 137], "HSE06": [129, 102, 113]}, "C44_C55_C66_GPa": {"r²SCAN+rVV10": [68, 59, 80], "r²SCAN": [68, 57, 77], "PBEsol": [69, 59, 75], "LDA": [74, 63, 80], "HSE06": [74, 58, 77]}, "Hill_bulk_and_shear_moduli_GPa": {"r²SCAN+rVV10": [198, 79], "r²SCAN": [189, 79], "PBEsol": [190, 80], "LDA": [208, 85], "HSE06": [187, 83]}, "gap_eV": {"r²SCAN+rVV10": 4.24, "r²SCAN": 4.24, "PBEsol": 3.71, "LDA": 3.66, "HSE06": 5.33}, "lattice_constants_A": {"r²SCAN+rVV10": [5.287, 5.112, 5.16], "r²SCAN": [5.308, 5.125, 5.172], "PBEsol": [5.279, 5.106, 5.149], "LDA": [5.228, 5.067, 5.11], "HSE06": [5.303, 5.12, 5.162]}, "what_explains_them_in_r²SCAN+rVV10": {"volume_per_cation_site_A3": 34.87, "density_g_per_cm3": 7.923, "by_element": {"La": {"coordination": 7.1, "bond_A": 2.43, "bader_charge_e": 2.15, "mean_born_charge_e": 4.26, "shift_against_O_pm_per_MV_per_cm": 1.5, "shift_against_O_pm_per_percent_of_strain": -0.41}, "Hf": {"coordination": 6.6, "bond_A": 2.131, "bader_charge_e": 2.72, "mean_born_charge_e": 5.25, "shift_against_O_pm_per_MV_per_cm": 1.14, "shift_against_O_pm_per_percent_of_strain": -0.11}, "Zr": {"coordination": 6.2, "bond_A": 2.131, "bader_charge_e": 2.67, "mean_born_charge_e": 5.24, "shift_against_O_pm_per_MV_per_cm": 1.15, "shift_against_O_pm_per_percent_of_strain": -0.42}, "O": {"coordination": 3.2, "bond_A": 2.144, "bader_charge_e": -1.36, "mean_born_charge_e": -2.64}}, "largest_shear_stress_that_the_held_shape_leaves_GPa": 1.2, "anions'_mean_polar_shift_A": 0.223, "vacancies'_and_guest_anions'_sites": [{"what": "anion vacancy", "bonded_sites": ["Hf", "La", "Zr"], "nearest_dopant_A": 2.1, "nearest_vacancy_A": 6.0}, {"what": "anion vacancy", "bonded_sites": ["Hf", "Hf", "Hf", "Zr"], "nearest_dopant_A": 4.2, "nearest_vacancy_A": 6.0}], "effective_polar_frequency_per_cm": 268, "ions'_part_of_the_permittivity_33": {"linear": 26.8, "between fields of ±1 MV/cm": 26.5}, "with_the_ions_clamped": {"e33_C_per_m2": 0.47, "C33_GPa": 414}, "ions'_part_of_e33_C_per_m2": {"linear": -0.55, "between strains of ±0.5%": -0.58}}}, "tetragonal (P4₂/nmc)": {"mean_static_permittivity": {"r²SCAN+rVV10": 32.9, "r²SCAN": 39.9, "PBEsol": 36.3, "LDA": 32.9, "HSE06": 40.7}, "static_permittivity's_principal_values": {"r²SCAN+rVV10": [28.0, 32.4, 38.4], "r²SCAN": [30.1, 40.5, 49.2], "PBEsol": [29.7, 35.2, 44.1], "LDA": [28.2, 32.0, 38.6], "HSE06": [30.1, 37.6, 54.5]}, "mean_optical_permittivity": {"r²SCAN+rVV10": 4.85, "r²SCAN": 4.82, "PBEsol": 5.27, "LDA": 5.28, "HSE06": 4.5}, "Hill_bulk_and_shear_moduli_GPa": {"r²SCAN+rVV10": [204, 50]}, "gap_eV": {"r²SCAN+rVV10": 4.36, "r²SCAN": 4.4, "PBEsol": 3.87, "LDA": 3.86, "HSE06": 5.6}, "lattice_constants_A": {"r²SCAN+rVV10": [5.176, 5.159, 5.169], "r²SCAN": [5.189, 5.171, 5.188], "PBEsol": [5.165, 5.148, 5.158], "LDA": [5.122, 5.107, 5.112], "HSE06": [5.175, 5.165, 5.181]}, "share_of_Hf_and_Zr_with_eight_bonds_of_those_that_vacancies_allow": {"r²SCAN+rVV10": 0.43, "r²SCAN": 0.48, "PBEsol": 0.43, "LDA": 0.48, "HSE06": 0.48}, "what_explains_them_in_r²SCAN+rVV10": {"volume_per_cation_site_A3": 34.5, "density_g_per_cm3": 8.006, "by_element": {"La": {"coordination": 7.6, "bond_A": 2.442, "bader_charge_e": 2.15, "mean_born_charge_e": 4.22, "shift_against_O_pm_per_MV_per_cm": 1.11}, "Hf": {"coordination": 6.7, "bond_A": 2.139, "bader_charge_e": 2.73, "mean_born_charge_e": 5.23, "shift_against_O_pm_per_MV_per_cm": 1.03}, "Zr": {"coordination": 6.6, "bond_A": 2.152, "bader_charge_e": 2.69, "mean_born_charge_e": 5.37, "shift_against_O_pm_per_MV_per_cm": 1.58}, "O": {"coordination": 3.3, "bond_A": 2.162, "bader_charge_e": -1.36, "mean_born_charge_e": -2.67}}, "largest_shear_stress_that_the_held_shape_leaves_GPa": 0.7, "anions'_mean_tetragonal_shift_along_a_b_c_A": [0.1, 0.11, 0.15], "vacancies'_and_guest_anions'_sites": [{"what": "anion vacancy", "bonded_sites": ["Zr", "Zr", "Zr", "Zr"], "nearest_dopant_A": 4.2, "nearest_vacancy_A": 6.3}, {"what": "anion vacancy", "bonded_sites": ["Hf", "Hf", "Zr", "Zr"], "nearest_dopant_A": 4.2, "nearest_vacancy_A": 6.3}], "effective_polar_frequency_per_cm": 240, "ions'_part_of_the_permittivity_33": {"linear": 31.5, "between fields of ±1 MV/cm": 30.6}}}, "monoclinic (P2₁/c)": {"mean_static_permittivity": {"r²SCAN+rVV10": 19.7, "r²SCAN": 20.2, "PBEsol": 20.5, "LDA": 19.4, "HSE06": 19.5}, "static_permittivity's_principal_values": {"r²SCAN+rVV10": [17.0, 20.2, 21.8], "r²SCAN": [17.4, 20.7, 22.5], "PBEsol": [17.7, 21.1, 22.8], "LDA": [16.7, 19.9, 21.5], "HSE06": [16.9, 19.8, 21.6]}, "mean_optical_permittivity": {"r²SCAN+rVV10": 4.65, "r²SCAN": 4.62, "PBEsol": 5.04, "LDA": 5.06, "HSE06": 4.31}, "Hill_bulk_and_shear_moduli_GPa": {"r²SCAN+rVV10": [172, 81]}, "gap_eV": {"r²SCAN+rVV10": 4.07, "r²SCAN": 4.11, "PBEsol": 3.6, "LDA": 3.57, "HSE06": 5.24}, "lattice_constants_A": {"r²SCAN+rVV10": [5.338, 5.193, 5.253], "r²SCAN": [5.366, 5.214, 5.258], "PBEsol": [5.336, 5.193, 5.243], "LDA": [5.28, 5.15, 5.206], "HSE06": [5.368, 5.216, 5.244]}, "what_explains_them_in_r²SCAN+rVV10": {"angles_deg": [90.0, 90.0, 98.4], "volume_per_cation_site_A3": 36.02, "density_g_per_cm3": 7.67, "by_element": {"La": {"coordination": 6.6, "bond_A": 2.396, "bader_charge_e": 2.15, "mean_born_charge_e": 4.28, "shift_against_O_pm_per_MV_per_cm": 0.68}, "Hf": {"coordination": 6.4, "bond_A": 2.123, "bader_charge_e": 2.71, "mean_born_charge_e": 5.14, "shift_against_O_pm_per_MV_per_cm": 0.6}, "Zr": {"coordination": 6.5, "bond_A": 2.14, "bader_charge_e": 2.67, "mean_born_charge_e": 5.19, "shift_against_O_pm_per_MV_per_cm": 0.61}, "O": {"coordination": 3.3, "bond_A": 2.145, "bader_charge_e": -1.35, "mean_born_charge_e": -2.61}}, "largest_shear_stress_that_the_held_shape_leaves_GPa": 0.3, "vacancies'_and_guest_anions'_sites": [{"what": "anion vacancy", "bonded_sites": ["Hf", "La", "Zr"], "nearest_dopant_A": 2.1, "nearest_vacancy_A": 5.6}, {"what": "anion vacancy", "bonded_sites": ["Hf", "Hf", "Zr"], "nearest_dopant_A": 3.6, "nearest_vacancy_A": 5.6}], "effective_polar_frequency_per_cm": 320, "ions'_part_of_the_permittivity_33": {"linear": 15.5, "between fields of ±1 MV/cm": 15.6}}}}, "changes": {"from": "Hf0.5Zr0.5O2, stress-free", "the polar phase's mean static permittivity": {"r²SCAN+rVV10": 4.2, "r²SCAN": 4.2, "PBEsol": 3.7, "LDA": 4.4, "HSE06": 3.4, "methods_agree_on_the_sign": "yes"}, "the polar phase's e33, in C/m²": {"r²SCAN+rVV10": 1.44, "r²SCAN": 1.11, "PBEsol": 0.85, "LDA": 0.87, "HSE06": 0.78, "methods_agree_on_the_sign": "yes"}, "the polar phase's d33 with its plane clamped, in pm/V": {"r²SCAN+rVV10": 4.25, "r²SCAN": 2.92, "PBEsol": 2.16, "LDA": 2.14, "HSE06": 1.74, "methods_agree_on_the_sign": "yes"}, "the tetragonal phase's mean static permittivity": {"r²SCAN+rVV10": -27.3, "r²SCAN": -37.4, "PBEsol": -27.1, "LDA": -13.3, "HSE06": -22.2, "methods_agree_on_the_sign": "yes"}, "the monoclinic phase's mean static permittivity": {"r²SCAN+rVV10": 1.2, "r²SCAN": 1.4, "PBEsol": 1.1, "LDA": 0.9, "HSE06": 1.4, "methods_agree_on_the_sign": "yes"}}, "r²SCAN+rVV10_structure_of_the_polar_phase": {"cell_A": [[10.575, 0.0, 0.0], [0.0, 10.223, 0.0], [0.0, 0.0, 10.32]], "fractional_positions": {"La": "0.9905 0.9985 0.9905; 0.7561 0.5068 0.7560; 0.5020 0.5150 0.4958; 0.4956 0.2314 0.2518", "Hf": "0.9938 0.9883 0.5050; 0.0200 0.7524 0.2533; 0.9844 0.4888 0.4977; 0.0145 0.2602 0.7464; 0.7413 0.7619 0.5032; 0.7380 0.2537 0.5024; 0.4874 0.7588 0.7429; 0.5210 0.7753 0.2456; 0.4880 0.4884 0.0130; 0.5159 0.2566 0.7509; 0.2447 0.0077 0.2279; 0.2391 0.7517 0.0012; 0.2383 0.7488 0.4987; 0.2359 0.2597 0.0015", "Zr": "0.0237 0.7498 0.7455; 0.9851 0.4881 0.9974; 0.0131 0.2570 0.2547; 0.7681 0.9891 0.7406; 0.7764 0.9907 0.2609; 0.7388 0.7650 0.0157; 0.7599 0.4813 0.2574; 0.7329 0.2569 0.0026; 0.4874 0.9863 0.9897; 0.4956 0.9943 0.5063; 0.2608 0.9971 0.7432; 0.2697 0.4845 0.7564; 0.2431 0.4899 0.2394; 0.2389 0.2658 0.5058", "O": "0.8512 0.8401 0.8662; 0.8900 0.8490 0.6233; 0.8800 0.8501 0.3801; 0.8771 0.8388 0.1344; 0.9539 0.5851 0.8186; 0.8325 0.5947 0.5490; 0.9261 0.5866 0.3088; 0.8083 0.5827 0.0294; 0.8780 0.3333 0.8818; 0.8919 0.3524 0.6199; 0.8671 0.3495 0.3771; 0.8842 0.3616 0.1307; 0.9322 0.0859 0.7878; 0.8213 0.0800 0.5605; 0.9490 0.0842 0.3291; 0.8205 0.1058 0.0985; 0.6055 0.8496 0.8788; 0.6313 0.8962 0.6258; 0.6284 0.8838 0.3803; 0.6355 0.9039 0.1296; 0.6159 0.6579 0.6360; 0.6611 0.6431 0.3437; 0.5772 0.6535 0.0946; 0.6067 0.3795 0.8853; 0.6390 0.3706 0.6310; 0.6329 0.3799 0.3747; 0.6325 0.3920 0.1255; 0.6819 0.1441 0.8229; 0.5678 0.1573 0.5720; 0.6822 0.1361 0.3414; 0.5739 0.1484 0.0540; 0.3560 0.8594 0.8678; 0.3833 0.8656 0.6090; 0.3844 0.8561 0.1184; 0.4567 0.5958 0.8478; 0.3375 0.6245 0.6234; 0.4014 0.7136 0.3816; 0.3294 0.6000 0.0935; 0.3678 0.3544 0.8775; 0.3821 0.3539 0.6313; 0.3503 0.3939 0.3734; 0.3694 0.3634 0.1191; 0.4329 0.0852 0.8151; 0.3239 0.1002 0.5750; 0.4148 0.0058 0.3262; 0.3362 0.0993 0.0743; 0.1221 0.8724 0.8638; 0.1384 0.8889 0.6190; 0.1341 0.8924 0.3732; 0.1386 0.8732 0.1263; 0.1921 0.6407 0.8425; 0.0836 0.6491 0.5743; 0.1714 0.6467 0.3359; 0.0745 0.6437 0.0849; 0.1197 0.3826 0.8776; 0.1364 0.3969 0.6280; 0.1062 0.3886 0.3742; 0.1263 0.3859 0.1220; 0.1729 0.1446 0.8420; 0.0780 0.1554 0.5758; 0.2073 0.1699 0.3307; 0.1057 0.1434 0.1122"}}, "notes_on_the_results": {"doubts": ["In HSE06 the polar cell lies 29% of the way from the pure phase to the tetragonal phase, so its piezoelectric constants can be far from an undistorted one's.", "The methods disagree widely on the polar phase's e33, in C/m²: from -0.74 to -0.08.", "In every method the tetragonal cell has distorted with the cell's own period, and only 43 to 48% of the Hf and Zr that could have eight bonds keep them. That can halve its permittivity."]}, "run_times": ["one phase's search with PET-MAD, and its r²SCAN+rVV10 relaxations in our DFT code, 3 runs (94 atoms): 1,320 to 1,995 s each on 4 vCPUs (AMD EPYC).", "one phase's search with PET-MAD, and its r²SCAN+rVV10 relaxations in our DFT code, 3 runs (94 atoms): 2,513 to 4,685 s each on 8 vCPUs (AMD EPYC, Intel Xeon).", "r²SCAN+rVV10 relaxations and responses to fields and strains, for 3 phases, in our DFT code (94 atoms): 3,006 s on 16 vCPUs (AMD EPYC).", "the phases relaxed again in r²SCAN, in our DFT code, with steps from PET-MAD (94 atoms): 123 s on 8 vCPUs (AMD EPYC).", "r²SCAN relaxations and responses to fields and strains, for 3 phases, in our DFT code (94 atoms): 1,342 s on 16 vCPUs (AMD EPYC).", "the phases relaxed again in PBEsol, in our DFT code, with steps from PET-MAD (94 atoms): 173 s on 8 vCPUs (AMD EPYC).", "PBEsol relaxations and responses to fields and strains, for 3 phases, in our DFT code (94 atoms): 1,018 s on 16 vCPUs (AMD EPYC).", "the phases relaxed again in LDA, in our DFT code, with steps from PET-MAD (94 atoms): 148 s on 8 vCPUs (AMD EPYC).", "LDA relaxations and responses to fields and strains, for 3 phases, in our DFT code (94 atoms): 931 s on 16 vCPUs (AMD EPYC).", "HSE06 relaxations and responses to fields and strains, for 3 phases, in our DFT code (94 atoms): 507 s on one H200."]}